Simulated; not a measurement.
{"formula": "BiInSe2", "space_group": "R3m", "property": "surface energy and band edges", "of": {"face": "(0 0 0 1)", "terminations": ["half a plane of In, with Se at 1.84 Å beneath it as cut", "half a plane of In, with Se at 2.51 Å beneath it as cut"]}, "method": {"name": "r²SCAN+rVV10 on a slab", "program": "dft"}, "notes": ["The cut leaves half of one plane on each side, and a face that ends in a whole plane can have very different values.", "The cut breaks 20.0 In–Se (3.03 to 3.47 Å) bonds per nm², for the two new faces together.", "The slab's two sides differ, so its energy and stress are their means, and any pair of numbers is in the order of the terminations.", "The slab is bare and stoichiometric. A learned potential (PET-OMat) chose its cut.", "The values leave out spin–orbit coupling.", "The remaining notes are on the crystal's structure and ground state.", "The ground state's two gaps alone don't show whether spin–orbit coupling has inverted the bands.", "Without spin–orbit coupling, the gap in r²SCAN+rVV10 of a compound of Pb, Bi or Po can be far wider than the real one, as it is in PbTe and Bi₂Te₃.", "With spin–orbit coupling a gap in r²SCAN+rVV10 is usually too narrow, unless the bands are inverted, so it needn't be nearer the real one than the gap without."], "caution": "Some of these results are doubtful; see the notes after them.", "structure": {"cell": {"a": 4.157, "c": 23.44}, "sites": [["Bi", "3a", 0, 0, 0], ["In", "3a", 0, 0, 0.1759], ["Se", "3a", 0, 0, 0.4023], ["Se", "3a", 0, 0, 0.5879]], "relaxed_in": "r²SCAN+rVV10", "starting_structure": "a calculated one from the Alexandria database", "slab": {"atoms": 24, "thickness_A": 23.4, "surface_cell": {"a": 4.16, "b": 7.2, "gamma": 90.0}}}, "values": {"mean_surface_energy_J_per_m2": null, "ionisation_energy_eV": null, "electron_affinity_eV": null}, "ground_state": {"method": "r²SCAN+rVV10", "program": "dft", "energy_above_hull_meV_per_atom": 115, "magnetic_order": "none"}, "notes_on_the_results": {"notes": ["As cut, the slab seems to have an electric field inside, from a polar cut or from charge that passes between its sides, and it wasn't relaxed. Another termination of this face needn't have one. Such a field tilts a slab's levels, and makes its energy depend on its thickness. So its figures are unreliable, and none is given as a value.", "The remaining notes are on the crystal's structure and ground state.", "Another structure of this formula, one built by analogy with a form of TlBiSe₂, in space group R-3m, lies 26 meV per atom below the crystal."], "on_the_method": {"known_error": "None applies, since it gives no value."}}, "run_times": {"this_property": ["The learned potential PET-OMat, first guess at the structure, which DFT may not use (4 atoms): 7 s on 4 vCPUs (AMD EPYC).", "The learned potential PET-OMat, screening and relaxations of candidate slabs, 5 runs (at most 128 atoms): from 32 s (1 face) to 1.8 min (13 faces) on 16 vCPUs, summing to 4.7 min.", "r²SCAN+rVV10 single point, 26 runs: from 26 s (12 atoms, 169 k-points, cell with vacuum) to 8.1 min (64 atoms, 39 k-points, cell with vacuum) on 16 vCPUs, summing to 54 min.", "r²SCAN+rVV10 single point, 14 runs: from 6 s (4 atoms, 245 k-points) to 2.3 min (4 atoms, 1,729 k-points) on 4 vCPUs, summing to 7.8 min.", "r²SCAN+rVV10 relaxation in a fixed cell, 2 runs (12 k-points, cell with vacuum, 6 steps): 66 s (40 atoms) and 85 s (56 atoms) on 16 vCPUs (AMD EPYC).", "r²SCAN+rVV10 single point with band energies (56 atoms, 14 k-points, bands at 21 k-points, cell with vacuum): 5.6 min on 16 vCPUs (Intel Xeon).", "r²SCAN+rVV10 single point with band energies (4 atoms, 196 k-points, bands at 1 k-point): 4 s on 4 vCPUs (AMD EPYC).", "HSE06 single point with band energies (4 atoms, 196 k-points, bands at 7 k-points): 24 s on 16 vCPUs (AMD EPYC).", "HSE06 single point (40 atoms, 4 k-points, cell with vacuum): 4.5 min on 16 vCPUs (Intel Xeon).", "Together these used 20 vCPU-hours.", "These runs were for 10 cuts of its faces together."]}}